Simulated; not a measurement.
{"formula": "Ni3Al", "space_group": "Pm-3m", "property": "relaxed structure and ground state", "method": {"name": "BEEF-vdW", "program": "VASP 6.6.1", "in_general": "The crystal is relaxed with density functional theory in VASP, a plane-wave PAW code, using BEEF-vdW, a nonlocal van der Waals functional that was trained on molecules, solids and surfaces, with spin. DFT starts from a learned potential's guess (PET-MAD or PET-OMat) where that lies near the starting structure, and from the starting structure too where the guess goes far. A few collinear magnetic orders are tried wherever a moment survives, and the relaxation keeps the starting symmetry unless such an order lowers it. All this is at 0 K, for perfectly ordered crystals, without zero-point energy, spin–orbit coupling or a Hubbard U. VASP gives the energies, forces and stresses, and our own optimiser moves the atoms and the cell, with the stress corrected for the finite cutoff."}, "caution": "Some of these results are doubtful; see the notes after them.", "values": {"volume_Å3_per_atom": 11.53, "density_g_per_cm3": 7.31, "formation_energy_eV_per_atom": -0.425, "band_gap_eV": 0.0, "magnetic_order": "ferromagnetic", "net_spin_moment_μB_per_formula_unit": 0.76, "largest_atomic_spin_moment_μB": 0.29}, "structure": {"cell": {"a": 3.586}, "sites": [["Ni", "3c", 0, 0.5, 0.5], ["Al", "1a", 0, 0, 0]], "relaxed_in": "BEEF-vdW", "starting_structure": "a calculated one from the Materials Project", "before_relaxation": {"space_group": "Pm-3m", "cell": {"a": 3.523}, "sites": [["Ni", "3c", 0, 0.5, 0.5], ["Al", "1a", 0, 0, 0]]}}, "notes_on_the_results": {"notes": ["Relaxed Ni₃Al: space group Pm-3m, 4 atoms in the primitive cell, 11.53 Å³ per atom, 7.31 g/cm³", "Neighbours: Ni has 8 Ni at 2.54 Å and 4 Al at 2.54 Å [cuboctahedron]. Al has 12 Ni at 2.54 Å [cuboctahedron]. The shortest Al–Al distance is 3.59 Å.", "Formation energy: −0.425 eV per atom, from ferromagnetic fcc Ni (space group Fm-3m) and fcc Al (space group Fm-3m).", "Magnetism: ferromagnetic, with a net moment of 0.76 μB per formula unit (μ₀M = 0.192 T). The moments within atomic spheres, whose radii are about 0.4 of each atom's shortest bond and so grow with it, are Ni 0.29 μB. DFT often gives a metal weak moments that the real one lacks, so these may not be real.", "This is the lowest state found from seven collinear starts. On the structure relaxed from parallel spins, rougher runs with fewer k-points give the states these energies in meV per Ni: parallel, 0; no moments, +10.0. With each relaxed and with the full k-points, the best other state lies 9.8 meV per Ni higher.", "Band gap (BEEF-vdW): none, so it is a metal. The density of states at the Fermi level, averaged over about 0.1 eV, is 0.82 per eV per atom. Its spin polarisation is 67%, in favour of the minority spin."]}, "run_times": {"this_calculation": ["VASP, BEEF-vdW single point, 10 runs (light settings): from 13 s (4 atoms, 500 k-points) to 1.8 min (8 atoms, 7×7×7 k-mesh, spin-polarised) on 16 vCPUs, summing to 8.4 min.", "The learned potential PET-OMat, finite-difference Hessian to precondition DFT's relaxation, 3 runs (4 atoms): 5 to 7 s each on 4 vCPUs (AMD EPYC), summing to 19 s.", "VASP, BEEF-vdW relaxation, 3 runs (4 atoms, 3 steps): from 71 s (500 k-points, spin-polarised) to 2.7 min (2,916 k-points, spin-polarised) on 16 vCPUs (AMD EPYC), summing to 6.1 min.", "VASP, BEEF-vdW single point with band energies (4 atoms, 2,916 k-points, bands at 118 k-points, spin-polarised): 1.7 min on 16 vCPUs (AMD EPYC).", "Together these used 4.4 vCPU-hours."]}}